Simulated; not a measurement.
{"material": "amorphous Si₇₃Mg₂₇ oxynitride with 73% N", "nominal_atomic_percent": {"Mg": 11.91, "N": 40.8, "O": 15.09, "Si": 32.2}, "how_its_cells_were_made": "The learned potential PET-MAD-S 1.6 cooled 6 melts of about 102 atoms (starting temperature 3600 to 4300 K) at 79 to 94 K/ps, with its pressure corrected to DFT's, to 45% of their starting temperature, and then to 300 K in a few ps. VASP, in r²SCAN+rVV10 without spin, then relaxed each glass's atoms and volume at 0 K. Springs kept the hot anions from pairing. So fast a quench leaves more disorder than a real glass has, and the composition may really crystallise or unmix.", "cell": "Number 4 of 6. One cell's values scatter about the glass's.", "atoms_in_the_cell": {"Mg": 12, "N": 42, "O": 15, "Si": 33}, "structure": {"method": "A learned potential's quench, last relaxed in r²SCAN+rVV10 by our DFT code.", "cubic_cell_side_angstrom": 10.529, "positions_angstrom": {"Mg": [[2.05, 10.42, 2.44], [0.16, 8.78, 4.07], [5.23, 1.62, 10.0], [2.5, 6.65, 6.11], [4.04, 4.1, 0.57], [8.06, 3.16, 5.6], [1.9, 4.04, 6.46], [2.4, 2.88, 2.94], [7.71, 7.15, 3.78], [6.88, 6.99, 7.26], [5.4, 4.95, 4.72], [5.68, 10.2, 6.72]], "N": [[5.15, 1.47, 4.15], [0.17, 0.08, 10.33], [10.22, 5.31, 0.75], [6.29, 1.78, 1.43], [2.66, 9.66, 0.64], [8.92, 2.99, 1.85], [4.9, 3.51, 6.13], [7.77, 4.35, 10.2], [0.89, 0.83, 6.37], [1.39, 5.96, 4.56], [2.12, 4.6, 2.2], [7.24, 0.9, 6.06], [2.16, 10.1, 4.39], [9.4, 9.81, 5.33], [0.3, 8.75, 7.5], [9.76, 7.09, 3.31], [1.72, 6.93, 1.55], [8.97, 0.41, 1.86], [0.81, 1.56, 3.22], [3.96, 6.5, 3.55], [7.84, 3.05, 7.67], [8.73, 7.13, 8.34], [6.3, 0.72, 8.48], [6.05, 7.85, 2.82], [2.95, 8.51, 6.69], [0.89, 5.97, 7.53], [8.02, 5.69, 2.04], [9.15, 4.54, 4.38], [5.43, 5.36, 1.25], [10.43, 2.88, 9.81], [9.4, 8.04, 0.67], [3.39, 5.36, 7.51], [2.3, 10.41, 8.58], [2.23, 7.55, 9.3], [2.48, 1.89, 0.1], [2.14, 4.73, 9.98], [6.26, 6.72, 5.31], [2.54, 2.5, 4.99], [5.21, 3.49, 9.15], [4.84, 9.28, 4.9], [2.12, 2.7, 7.99], [4.18, 7.76, 0.89]], "O": [[7.1, 10.17, 3.73], [5.3, 10.03, 10.36], [9.28, 0.68, 7.98], [8.8, 1.71, 4.18], [7.07, 6.97, 10.38], [3.73, 0.71, 6.43], [4.55, 10.22, 2.36], [4.24, 3.15, 2.37], [7.82, 9.36, 9.76], [6.73, 3.65, 3.51], [5.99, 8.67, 7.97], [9.61, 6.79, 5.85], [0.45, 9.41, 2.28], [8.27, 1.52, 10.13], [6.25, 5.21, 7.82]], "Si": [[10.12, 7.09, 7.41], [10.2, 10.17, 6.76], [6.38, 9.72, 9.13], [1.47, 1.14, 4.76], [6.97, 5.56, 0.66], [4.75, 4.33, 7.67], [5.25, 7.62, 4.32], [9.52, 6.64, 1.7], [2.18, 5.9, 8.63], [9.93, 9.66, 1.11], [8.37, 7.8, 9.82], [1.69, 3.04, 9.59], [4.17, 2.18, 5.4], [7.55, 1.41, 7.61], [3.27, 9.61, 5.53], [5.62, 2.5, 2.79], [4.99, 6.79, 2.02], [9.37, 3.91, 0.22], [2.22, 1.14, 7.44], [7.89, 1.56, 1.18], [9.76, 1.27, 9.53], [10.17, 5.95, 4.54], [2.54, 7.89, 0.42], [1.96, 8.78, 8.05], [2.31, 6.03, 3.1], [6.9, 3.95, 8.76], [4.37, 9.41, 0.98], [9.74, 1.64, 2.81], [1.38, 5.34, 0.91], [5.48, 10.37, 3.71], [8.25, 4.27, 2.98], [1.92, 0.34, 10.2], [8.15, 0.28, 4.83]]}}, "density": {"method": "The volume that VASP's r²SCAN+rVV10 gave after the learned potential's quench.", "known_error": "It was 4% from the measured density (root mean square) in 45 oxide glasses and dense films.", "g_per_cm3": 2.91}, "thermal_conductivity": {"method": "Calculated by the harmonic theory of Allen and Feldman, in r²SCAN+rVV10 without spin, by our plane-wave PAW DFT code. That relaxed the cell's atoms again at its volume, to 0.003 eV/Å, and found its force constants by perturbation theory, at 500 eV and Γ. They were interpolated to 4×4×4 wavevectors, with the long-ranged forces of the Born charges. A mode's diffusivity sums its couplings to the others by the heat flux, and we gave that sum's delta function a Gaussian's standard deviation of 1.6 meV, which is four spacings of the lower half of the modes. The modes have Bose–Einstein statistics, and the structure is frozen at every temperature. Anharmonicity, the long free paths of sound waves, any electrons' heat and a film's interfaces are left out.", "known_error": "It usually reads low, and it failed its check on films. For about 55 bulk oxide glasses at room temperature, it gave a median 0.8 of the measured value, and 0.65 to 1.1 for eight in ten. About a quarter of those were measured as diffusivities, which we multiplied by our own heat capacities. For 19 oxide and nitride films the median was 0.8 too, but that range was 0.5 to 1.6, and it predicted the changes between one laboratory's films no better than assuming none. In–Zn and In–Ga–Zn oxides read 0.45 to 0.75, and no oxide of Hf or Zr could be checked. Other temperatures are nearly unchecked, and the cold values can be much lower still, as Si₃N₄'s was at 100 K.", "at_300_k_w_per_m_k": 1.27, "along_x_y_and_z_at_300_k_w_per_m_k": [1.2, 1.25, 1.35], "by_temperature_w_per_m_k": {"100 K": 0.497, "150 K": 0.784, "200 K": 0.996, "250 K": 1.15, "300 K": 1.27, "400 K": 1.42, "500 K": 1.51, "600 K": 1.57}}, "dielectric_response": {"method": "Perturbation theory in r²SCAN+rVV10 by our DFT code, on a shifted 2×2×2 mesh, with the ions' part from the harmonic modes at Γ. One soft mode can dominate that part in a cell.", "known_error": "These weren't themselves checked against measurements. In 356 oxide cells both constants were a median 2% above those of a method in VASP, whose static constant erred by about 25% against measured oxides. That one was 1.6 to 1.8 times too high for five of nine films with much La or Zr, and only 0.4 to 0.6 of the four highest measured constants, those of Nb₂O₅, SrTa₂O₆, LaLuO₃ and a bismuth borate.", "electronic_dielectric_constant": 3.66, "static_dielectric_constant": 9.53, "mean_born_charges_e": {"Mg": 2.09, "N": -2.34, "O": -2.04, "Si": 3.14}}, "run_times": ["r²SCAN+rVV10 relaxation, perturbation theory with a field and Allen–Feldman sums in our DFT code (102 atoms): 368 s on 16 vCPUs (AMD EPYC)."]}